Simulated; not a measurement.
{"material": "amorphous Ta₉₄Te₆ oxide", "family": "optical oxide films and glasses", "design": {"base": "Ta", "second": "Te", "second_percent": 6, "third": null, "third_percent": 0, "fourth": null, "fourth_percent": 0}, "nominal_atomic_percent": {"O": 71.18, "Ta": 27.09, "Te": 1.73}, "method": "One cell of this glass, which learned potentials quenched from the melt and DFT then relaxed. One cell's values scatter about the glass's. Springs kept the hot anions from pairing. So fast a quench leaves more disorder than a real glass has, and the composition may really crystallise or unmix. VASP then calculated the cells in r²SCAN+rVV10 at one k-point, without spin. A cell counts as relaxed if no force is over 0.15 eV/Å. A learned potential proposes how the ions follow a strain or a field, and directions in which it slides are pinned. That can leave one cell's modulus a fifth too high. The moduli are Voigt's averages, an upper bound. Neighbours are counted within 1.32 times the cation's usual distance to its three nearest anions, and their means are over the cations. The mean bond length averages each kind of bond's median. The formation energy is from the elements' crystals and molecules, whose runs had their own cutoff and k-meshes, with no correction. The electrons' responses are plain r²SCAN's. The spectrum is of independent electrons on a finer mesh, with the empty bands raised by HSE06's shift. Tauc's line is fitted where α is 30,000 to 200,000 per cm, and no gap is given where it ends well below the cells' lowest transitions. The index is at 633 nm, from ε∞ in a finite field, with that spectrum's dispersion.", "check_against_measurements": {"summary": "Against measurements on dense films and bulk glasses of oxides and oxynitrides, this method's mean error, and its root-mean-square error in a change, were: density 1% low and 5% (45 cases); Young's modulus 18% low and 21% (29 cases); index 1% high and 3% (34 cases); dielectric constant κ 3% low and 37% (76 cases); Tauc gap 13% low and 23% (31 cases, and 1 with no value). Over amorphous materials of all sorts, they were 1% high and 2% for 50 bond lengths, and 1% high and 13% for 53 coordination numbers. No formation energy or thermal conductivity was compared.", "properties": {"density": {"bar": "met", "least_change_taken_as_resolved": "12%"}, "Young's modulus": {"bar": "missed, with an error in a change of 21% (23% among films), against a bar of 11% and 64% for predicting no change", "least_change_taken_as_resolved": "26%"}, "refractive index": {"bar": "missed, with an error in a change of 4.1% among films, against a bar of 3.5% and 19% for predicting no change", "least_change_taken_as_resolved": "7%"}, "dielectric constant κ": {"bar": "missed, with an error in a change of 37% (45% among films), against a bar of 15% and 90% for predicting no change", "least_change_taken_as_resolved": "57%"}, "Tauc gap": {"bar": "missed, with an error in a change of 23%, against a bar of 9% and 39% for predicting no change", "least_change_taken_as_resolved": "26%"}, "mean bond length": {"bar": "missed, with an error in a change of 2.7% among films, against a bar of 2% and 22% for predicting no change", "least_change_taken_as_resolved": "4%"}, "mean coordination number": {"bar": "missed, with an error in a change of 13% (15% among films), against a bar of 10% and 69% for predicting no change", "least_change_taken_as_resolved": "17%"}}}, "atoms_in_the_cell": {"O": 69, "Ta": 26, "Te": 2}, "density_g_per_cm3": 7.636, "youngs_modulus_gpa": 105.799, "mean_coordination": 5.607, "mean_bond_length_angstrom": 1.965, "formation_energy_ev_per_atom": -2.925, "bulk_modulus_gpa": 63.589, "shear_modulus_gpa": 43.264, "failures": [], "structure_from_the_learned_potential": {"cubic_cell_side_angstrom": 11.078, "positions_angstrom": {"O": [[5.274, 3.464, 9.192], [6.312, 8.409, 2.26], [9.95, 4.153, 8.846], [6.434, 1.635, 10.901], [1.404, 11.073, 0.064], [7.879, 2.345, 8.681], [9.723, 6.641, 10.037], [7.119, 7.551, 6.951], [5.034, 6.841, 0.446], [10.711, 7.052, 6.007], [10.007, 0.344, 3.073], [6.762, 9.995, 10.293], [3.492, 3.666, 2.415], [1.56, 9.849, 2.741], [5.613, 7.384, 4.816], [3.56, 4.493, 10.734], [3.199, 6.606, 9.42], [1.306, 7.428, 7.882], [8.5, 1.143, 5.29], [3.341, 0.153, 6.101], [0.52, 8.698, 10.024], [3.458, 6.572, 6.096], [0.852, 4.483, 1.162], [4.479, 8.886, 9.789], [9.397, 4.454, 0.45], [1.75, 1.827, 8.004], [0.725, 5.035, 6.923], [5.284, 0.547, 8.624], [5.37, 5.616, 2.919], [5.353, 1.392, 3.385], [5.075, 3.434, 4.995], [7.352, 5.1, 9.658], [1.884, 8.804, 5.289], [5.683, 3.902, 0.914], [10.286, 2.933, 3.634], [8.205, 6.891, 4.452], [2.51, 8.559, 0.196], [0.335, 7.605, 1.686], [6.799, 10.076, 4.326], [4.896, 10.173, 1.203], [10.861, 2.506, 6.221], [8.872, 9.392, 5.773], [4.122, 9.947, 3.849], [6.195, 1.122, 6.078], [7.392, 10.979, 1.943], [2.532, 10.434, 8.788], [10.195, 9.891, 0.866], [1.418, 6.155, 4.232], [2.384, 3.128, 5.156], [9.015, 5.791, 7.338], [8.836, 0.504, 10.515], [0.863, 5.369, 9.58], [7.43, 3.802, 6.463], [7.92, 10.743, 7.903], [7.834, 5.8, 1.882], [0.712, 0.266, 5.069], [7.392, 7.722, 10.991], [10.731, 10.822, 8.717], [9.854, 8.123, 7.988], [10.21, 5.338, 2.921], [2.978, 4.117, 7.721], [2.706, 6.184, 1.873], [7.625, 3.473, 3.609], [9.115, 2.251, 1.484], [3.686, 8.601, 7.533], [0.514, 2.322, 10.269], [5.687, 9.616, 6.7], [2.686, 1.09, 3.438], [5.299, 6.012, 7.837]], "Ta": [[8.148, 4.097, 8.25], [7.385, 10.625, 6.06], [6.746, 2.686, 5.154], [2.57, 8.32, 9.349], [4.298, 5.376, 1.325], [4.179, 10.544, 7.59], [5.639, 10.614, 2.934], [0.876, 6.011, 2.436], [2.333, 10.505, 4.407], [1.124, 0.657, 9.397], [6.675, 6.899, 3.253], [4.075, 4.977, 8.851], [3.723, 2.587, 3.822], [9.057, 0.356, 1.4], [9.067, 3.905, 2.456], [5.657, 8.771, 0.152], [5.195, 7.534, 6.63], [10.762, 6.191, 8.183], [8.215, 6.095, 11.012], [1.432, 3.254, 6.734], [1.681, 7.073, 5.888], [10.302, 1.376, 4.667], [8.844, 7.531, 6.115], [1.005, 9.376, 1.036], [7.221, 0.578, 9.494], [0.022, 4.081, 10.625]], "Te": [[9.819, 9.245, 9.524], [4.839, 2.642, 10.882]]}}, "structure_relaxed_by_dft": {"cubic_cell_side_angstrom": 10.966, "positions_angstrom": {"O": [[5.088, 3.293, 9.103], [6.315, 8.677, 2.115], [10.036, 4.016, 8.791], [6.861, 1.993, 10.672], [0.99, 10.892, 0.058], [8.03, 2.091, 8.235], [9.281, 6.452, 9.89], [7.03, 7.305, 6.771], [4.688, 7.143, 0.792], [10.641, 7.188, 5.494], [9.904, 0.332, 3.094], [6.867, 9.967, 10.373], [3.666, 3.67, 2.375], [1.504, 9.808, 2.748], [5.436, 7.498, 4.685], [3.656, 4.488, 10.783], [3.154, 6.557, 9.453], [1.236, 7.336, 7.85], [8.446, 1.027, 5.3], [3.351, 0.038, 6.147], [0.353, 8.432, 9.939], [3.422, 6.392, 6.023], [0.526, 4.279, 1.462], [4.361, 9.039, 9.612], [9.041, 4.367, 0.511], [1.514, 1.726, 7.764], [0.703, 5.146, 6.939], [5.371, 0.5, 8.665], [5.395, 5.609, 2.924], [5.379, 1.484, 3.463], [5.058, 3.429, 5.036], [7.352, 4.705, 9.125], [1.988, 8.613, 5.176], [6.054, 4.524, 0.523], [10.566, 2.802, 3.596], [8.028, 6.89, 4.32], [2.407, 8.548, 0.225], [0.219, 7.506, 1.867], [6.754, 9.965, 4.288], [4.821, 10.373, 1.104], [10.502, 2.668, 6.199], [8.832, 9.258, 5.716], [4.128, 9.932, 3.745], [6.175, 1.084, 6.087], [7.368, 0.305, 1.943], [2.43, 10.35, 8.774], [9.878, 9.603, 0.99], [1.425, 5.755, 4.306], [2.309, 3.169, 5.175], [9.154, 5.656, 7.152], [8.962, 0.454, 10.299], [0.72, 5.379, 9.924], [7.505, 3.735, 6.085], [7.914, 10.382, 7.914], [7.653, 6.343, 1.649], [0.751, 0.253, 5.187], [6.727, 7.355, 10.307], [10.599, 10.549, 8.447], [9.732, 7.941, 7.86], [9.825, 5.327, 3.091], [2.734, 4.021, 7.859], [2.47, 6.078, 1.908], [7.762, 3.079, 3.339], [9.766, 2.17, 1.165], [3.575, 8.456, 7.476], [0.772, 2.348, 10.141], [5.651, 9.449, 6.733], [2.689, 1.129, 3.514], [5.161, 5.894, 7.794]], "Ta": [[8.333, 3.884, 7.82], [7.345, 10.428, 6.017], [6.674, 2.498, 4.941], [2.439, 8.231, 9.276], [4.151, 5.499, 1.437], [4.183, 10.357, 7.676], [5.667, 10.572, 2.807], [0.675, 5.88, 2.607], [2.387, 10.347, 4.427], [0.993, 0.605, 9.245], [6.588, 7.053, 3.121], [3.978, 4.893, 8.826], [3.694, 2.64, 3.868], [9.105, 0.357, 1.338], [9.307, 3.647, 2.443], [5.535, 8.838, 0.098], [5.121, 7.413, 6.52], [10.629, 6.128, 8.438], [7.677, 5.835, 10.764], [1.271, 3.297, 6.696], [1.62, 6.894, 5.87], [10.262, 1.295, 4.704], [8.834, 7.377, 5.983], [0.859, 9.209, 1.114], [7.278, 0.626, 9.327], [10.815, 3.857, 10.679]], "Te": [[9.578, 9.143, 9.337], [5.225, 2.87, 10.939]]}}, "run_times": ["melt and quench on the learned potential PET-MAD-S 1.6 (with VASP's single points, to correct its pressure), 6 runs (97 to 101 atoms): 4,918 to 5,365 s each on 4 vCPUs (Intel Xeon).", "r²SCAN+rVV10 relaxation in VASP, 6 runs (97 to 101 atoms): 374 to 3,073 s each on 16 vCPUs (AMD EPYC, Intel Xeon).", "r²SCAN response to a field in VASP, 4 runs (97 to 101 atoms): 1,515 to 3,553 s each on 16 vCPUs (AMD EPYC, Intel Xeon).", "r²SCAN response to a field in VASP (again, by damped steps, as the Born charges had missed their sum rule) (97 atoms): 3,094 s on 16 vCPUs (AMD EPYC).", "r²SCAN+rVV10 force constants in VASP, 4 runs (97 to 101 atoms): 616 to 845 s each on 16 vCPUs (AMD EPYC, Intel Xeon).", "r²SCAN+rVV10 elastic constants in VASP, 6 runs (97 to 101 atoms): 1,151 to 1,505 s each on 16 vCPUs (AMD EPYC).", "HSE06 levels in VASP, 4 runs (97 to 101 atoms): 242 to 378 s each on 16 vCPUs (AMD EPYC, Intel Xeon).", "r²SCAN optical spectrum in VASP, 4 runs (97 to 101 atoms): 435 to 1,385 s each on 16 vCPUs (AMD EPYC, Intel Xeon)."]}